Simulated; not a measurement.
{"formula": "Sb2O5", "space_group": "C2/c", "property": "relaxed structure and ground state", "method": {"name": "LAK", "program": "VASP 6.6.1", "in_general": "The crystal is relaxed with density functional theory in VASP, a plane-wave PAW code, using LAK, a meta-GGA functional, with spin. DFT starts from a learned potential's guess (PET-MAD or PET-OMat) where that lies near the starting structure, and from the starting structure too where the guess goes far. A few collinear magnetic orders are tried wherever a moment survives, and the relaxation keeps the starting symmetry unless such an order lowers it. All this is at 0 K, for perfectly ordered crystals, without zero-point energy, spin–orbit coupling, a Hubbard U or long-range dispersion forces. VASP gives the energies, forces and stresses, and our own optimiser moves the atoms and the cell, with the stress corrected for the finite cutoff.", "caveats": ["This is the usual monoclinic Sb₂O₅. An early report has it as cubic."]}, "structure": {"cell": {"a": 12.803, "b": 4.837, "c": 5.489, "beta": 103.61}, "sites": [["Sb", "8f", 0.1379, 0.2414, 0.2811], ["O", "4e", 0, 0.4194, 0.25], ["O", "8f", 0.103, 0.0849, 0.9518], ["O", "8f", 0.2028, 0.4211, 0.6226]], "relaxed_in": "LAK", "starting_structure": "a measured one from the Crystallography Open Database", "before_relaxation": {"space_group": "C2/c", "cell": {"a": 12.646, "b": 4.782, "c": 5.425, "beta": 103.91}, "sites": [["Sb", "8f", 0.1378, 0.2409, 0.2798], ["O", "4e", 0, 0.4194, 0.25], ["O", "8f", 0.1029, 0.0853, 0.949], ["O", "8f", 0.2029, 0.4201, 0.6248]]}}, "values": {"volume_Å3_per_atom": 11.8, "density_g_per_cm3": 6.5, "formation_energy_eV_per_atom": -1.411, "band_gap_eV": 1.38, "least_direct_gap_eV": 1.42, "magnetic_order": "none"}, "measured": ["Measured at an unlisted temperature: a = 12.646 Å, b = 4.782 Å, c = 5.425 Å and β = 103.91° (Jansen, Acta Crystallographica B, 1979; COD 9011205). The relaxed volume is 3.8% larger. In the measured cell, the relaxed fractional coordinates put every atom within 0.02 Å of its measured place."], "notes_on_the_results": {"notes": ["Relaxed Sb₂O₅: space group C2/c, 14 atoms in the primitive cell, 11.80 Å³ per atom, 6.50 g/cm³", "Neighbours: Sb has 6 O at 1.91 to 2.13 Å [SbO₆ octahedron, uneven bonds, angles 77 to 96°]. O1 has 2 Sb at 1.94 Å (127° apart). O2 has 2 Sb at 1.91 and 1.94 Å (138° apart). O3 has 3 Sb (1 at 2.06, 1 at 2.11 and 1 at 2.13 Å). The shortest Sb–Sb distance is 3.28 Å.", "Formation energy: −1.411 eV per atom, from rhombohedral Sb (space group R-3m) and O₂ molecules.", "Magnetism: no moments survive from a start with parallel spins.", "Band gap (LAK): 1.38 eV, indirect, from a point near k = (0.24, 0, −0.14) to Γ. At their nearest, the two edges' k-points lie 0.18 Å⁻¹ apart. The least direct gap is 1.42 eV, at Γ. Here k is in the reciprocal axes of the conventional cell."]}, "run_times": {"this_calculation": ["VASP, LAK single point (14 atoms, 36 k-points, spin-polarised, light settings): 2.6 min on 4 vCPUs (Intel Xeon).", "VASP, LAK single point (14 atoms, 120 k-points): 2.5 min on 16 vCPUs (Intel Xeon).", "The learned potential PET-OMat, finite-difference Hessian to precondition DFT's relaxation (14 atoms): 14 s on 4 vCPUs (AMD EPYC).", "VASP, LAK relaxation (14 atoms, 36 k-points, 4 steps): 3.7 min on 16 vCPUs (Intel Xeon).", "VASP, LAK single point with band energies (14 atoms, 60 k-points, bands at 150 k-points): 8.4 min on 16 vCPUs (AMD EPYC).", "Together these used 4.1 vCPU-hours."]}}